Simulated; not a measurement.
{"formula": "MgHgSe2", "space_group": "P3m1", "property": "second-order optical susceptibility", "method": {"name": "r²SCAN perturbation theory to third order, for the electrons at low frequency with the ions held, on the structure from r²SCAN+rVV10", "program": "The DFT code, with our own scripts for the figures over directions", "known_error": "The error of these figures isn't known, since our tests against measurement counted no such run."}, "notes": ["The response has local fields but no excitons, and keeps r²SCAN's own gap, which is about 0.7 eV on its k-mesh, though a mesh can miss the band edges.", "The values leave out spin–orbit coupling.", "The remaining notes are on the crystal's structure and ground state.", "Without spin–orbit coupling, a narrow gap in r²SCAN+rVV10 of a compound of Sb, Te, Hg or Tl can be too wide as well as too narrow."], "caution": "Some of these results are doubtful; see the notes after them.", "structure": {"cell": {"a": 4.279, "c": 6.94}, "sites": [["Mg", "1a", 0, 0, 0], ["Hg", "1b", "1/3", "2/3", 0.4892], ["Se", "1a", 0, 0, 0.6283], ["Se", "1b", "1/3", "2/3", 0.106]], "relaxed_in": "r²SCAN+rVV10", "starting_structure": "a calculated one from the Open Quantum Materials Database"}, "values": {"powder_d_pm_per_V": null, "largest_d_with_pump_and_harmonic_polarised_alike_pm_per_V": null}, "ground_state": {"method": "r²SCAN+rVV10", "program": "dft", "energy_above_hull_meV_per_atom": 38, "magnetic_order": "none"}, "notes_on_the_results": {"notes": ["This run failed a check, so its figures are only in these notes, as calculated, and aren't given as values. In r²SCAN+rVV10 the least direct gap is only 0.67 eV, under our limit of 0.7 eV, below which a response of third order depends strongly on the gap, and may not be converged.", "d = χ⁽²⁾/2 in pm/V, with x along a and z along c: d₂₂ = −61.4, d₃₃ = −43.3, d₃₁ = −23.4, and symmetry gives the rest.", "Kurtz and Perry's root mean square over orientations, as for a powder, is 53.9 pm/V. With the pump and its harmonic polarised alike, d reaches 73.8 pm/V, at θ = 70° from z and φ = −30° from x.", "The electrons' refractive index at low frequency is 2.694 for light polarised across c and 2.533 along it. Miller's ratio, the powder's d over the cube of the mean susceptibility of 5.98, is 0.252 pm/V. The run bounds its own numerical error at 0.24 pm/V in an entry of d."]}, "run_times": {"this_property": ["r²SCAN DFPT Raman tensors and χ⁽²⁾ with their ground state (4 atoms, 144 k-points, 600-point k-mesh for the density and further k-points of its own for the field's response): 1.7 min on 16 vCPUs (AMD EPYC)."]}}